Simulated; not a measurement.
{"formula": "TiCuAl2", "space_group": "P4/mmm", "property": "plasma frequency and Fermi velocity", "method": {"name": "r²SCAN", "program": "The DFT code and BoltzTraP2 26.3.1", "known_error": "In our tests on 28 metals, its plasma frequencies missed the measured ones by 13% in the median and were mostly too high, most of all in the magnets Fe and FeSn, at 1.7 and 2.6 times the measured."}, "notes": ["BoltzTraP2 interpolated the bands from 320 irreducible k-points. The sums over the Fermi surface are at 300 K, without spin–orbit coupling. The plasma frequency is Drude's, unscreened. All electrons are taken to have one mean free path λ, which isn't calculated. Correlations that make electrons heavier are left out."], "values": {"plasma_frequency_eV": 4.62, "rms_fermi_velocity_1e5_m_per_s": 5.24, "resistivity_times_mean_free_path_1e-16_ohm_m2": 13.2, "lowest_plasma_frequency_eV": 4.3, "highest_plasma_frequency_eV": 5.19, "resistivity_times_mean_free_path_along_best_axis_1e-16_ohm_m2": 10.0, "resistivity_times_mean_free_path_along_worst_axis_1e-16_ohm_m2": 15.6}, "structure": {"cell": {"a": 3.925, "c": 3.752}, "sites": [["Ti", "1a", 0, 0, 0], ["Cu", "1c", 0.5, 0.5, 0], ["Al", "2e", 0, 0.5, 0.5]], "relaxed_in": "r²SCAN", "starting_structure": "a calculated one, made by putting other elements into a structure from the Materials Project or the Crystallography Open Database and relaxing it with the learned potential PET-OMat"}, "ground_state": {"method": "r²SCAN", "program": "dft", "energy_above_hull_meV_per_atom": 0, "magnetic_order": "none"}, "notes_on_the_results": {"notes": ["The plasma frequency is 4.30 eV in the ab plane and 5.19 along c, with a root mean square of 4.62. On their own k-mesh, these sums have 0.43 states per eV and atom at the Fermi level.", "The resistivity times λ is 15.6 × 10⁻¹⁶ Ω m² in the ab plane and 10.0 along c, with a harmonic mean of 13.2."]}, "run_times": {"this_property": ["r²SCAN single point with band energies, 3 runs (4 atoms, 686 k-points): from 6 s (bands at 129 k-points) to 13 s (bands at 320 k-points) on 4 vCPUs (AMD EPYC), summing to 30 s.", "BoltzTraP2, band interpolation and Boltzmann transport, 2 runs (4 atoms, 3 bands): 12 s (129 irreducible k-points) and 13 s (320 irreducible k-points) on 4 vCPUs (AMD EPYC).", "Together these used 3.7 vCPU-minutes."]}}